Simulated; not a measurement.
{"material": "amorphous Zr₄₁Ca₂₇Hf₂₃Cu₉", "nominal_atomic_percent": {"Ca": 27.0, "Cu": 9.0, "Hf": 23.0, "Zr": 41.0}, "how_its_cells_were_made": "The learned potential PET-MAD-S 1.6 cooled 6 melts of about 100 atoms (starting temperature 2400 to 2700 K) at 27 to 30 K/ps, with its pressure corrected to DFT's, to 45% of their starting temperature, and then to 300 K in a few ps. VASP, in r²SCAN at one k-point, without spin, then relaxed each glass's atoms and volume at 0 K. So fast a quench leaves more disorder than a real glass has, and the composition may really crystallise or unmix.", "caution": "Some of these results are doubtful; see the notes after them.", "cell": "Number 4 of 6. One cell's values scatter about the glass's.", "atoms_in_the_cell": {"Ca": 27, "Cu": 10, "Hf": 23, "Zr": 41}, "structure": {"method": "A learned potential's quench, relaxed in r²SCAN by VASP.", "cubic_cell_side_angstrom": 13.773, "positions_angstrom": {"Ca": [[8.97, 0.13, 11.3], [3.31, 12.46, 3.64], [10.87, 4.76, 4.06], [7.15, 1.22, 8.14], [3.0, 2.74, 8.65], [2.93, 7.83, 10.37], [6.4, 11.6, 4.97], [3.66, 12.69, 0.23], [13.69, 1.2, 7.96], [3.98, 10.93, 10.83], [3.73, 9.42, 7.34], [0.14, 6.64, 12.04], [5.7, 1.38, 11.79], [11.65, 4.03, 12.28], [12.35, 0.68, 11.34], [6.06, 0.73, 2.08], [2.38, 0.25, 11.06], [3.74, 5.61, 12.92], [4.93, 1.98, 5.1], [0.51, 11.66, 9.49], [8.7, 3.67, 10.47], [3.92, 13.18, 7.49], [9.21, 2.1, 0.59], [6.33, 4.13, 0.84], [5.29, 4.98, 9.67], [7.02, 11.66, 9.28], [1.15, 11.66, 6.0]], "Cu": [[8.32, 5.48, 2.97], [9.87, 0.27, 8.31], [8.27, 10.04, 2.82], [0.96, 9.11, 8.7], [11.06, 2.36, 9.09], [4.34, 4.58, 6.4], [4.24, 9.47, 4.55], [1.62, 0.79, 5.47], [2.12, 5.05, 10.27], [0.93, 9.51, 11.5]], "Hf": [[12.3, 5.98, 1.31], [12.96, 2.39, 5.01], [5.68, 6.87, 6.75], [13.07, 7.86, 3.5], [12.08, 9.39, 10.61], [6.23, 8.26, 9.79], [9.45, 5.56, 0.56], [2.1, 3.45, 5.54], [7.32, 9.19, 7.05], [13.47, 8.89, 0.65], [9.92, 8.96, 8.29], [0.73, 0.64, 0.23], [3.33, 4.23, 2.79], [8.37, 9.54, 0.27], [9.21, 11.8, 6.96], [5.93, 5.29, 4.19], [13.52, 11.49, 12.87], [2.35, 5.97, 7.76], [12.29, 10.1, 7.24], [10.56, 6.84, 10.48], [9.78, 9.42, 5.19], [10.18, 2.24, 6.51], [1.06, 3.02, 11.77]], "Zr": [[5.67, 8.69, 12.79], [10.07, 7.77, 2.56], [10.8, 4.91, 8.05], [9.76, 12.04, 3.87], [0.48, 4.99, 3.67], [8.19, 6.48, 8.65], [10.44, 11.33, 12.58], [0.95, 3.88, 0.8], [13.53, 5.02, 6.58], [8.06, 3.06, 4.22], [1.81, 1.72, 2.81], [2.54, 9.52, 0.06], [4.33, 7.44, 2.27], [2.98, 6.52, 4.79], [7.74, 6.7, 12.12], [10.83, 11.77, 9.45], [2.02, 9.29, 3.17], [0.63, 11.55, 1.78], [11.49, 7.33, 6.22], [0.78, 8.12, 6.19], [8.2, 0.41, 5.03], [11.1, 10.54, 1.6], [5.66, 10.23, 1.65], [8.79, 9.43, 10.98], [10.76, 8.09, 13.23], [12.54, 10.7, 4.22], [13.52, 4.09, 9.48], [6.84, 11.57, 12.71], [6.59, 8.38, 4.16], [1.55, 6.8, 1.62], [13.16, 7.02, 8.74], [11.67, 13.21, 6.1], [7.33, 4.22, 6.83], [8.52, 6.68, 5.59], [8.61, 12.49, 1.11], [7.01, 7.22, 1.41], [3.22, 2.31, 0.11], [12.46, 2.45, 1.67], [13.36, 13.62, 3.6], [11.67, 13.39, 0.87], [10.59, 1.18, 3.55]]}}, "density": {"method": "The volume that VASP's r²SCAN gave after the learned potential's quench.", "known_error": "Against 31 measured amorphous metals it was 3% high on average, and its root-mean-square error in a change was 9%.", "g_per_cm3": 6.08}, "resistivity": {"method": "Calculated by the Kubo–Greenwood formula, in r²SCAN without spin, by our plane-wave PAW DFT code, at 500 eV on a shifted 3×3×3 mesh. The formula's delta function is broadened to a half-width of 0.1 eV at 1/e of its height. The conductivity is averaged over the axes. The structure is VASP's relaxed one, with no thermal motion, so the temperature enters only by the Fermi function. Spin–orbit coupling, localisation beyond the cell, and a real sample's impurities, voids and surfaces are left out.", "known_error": "It narrowly missed our bar on 93 measured amorphous metals with under 40% of Mn, Fe and Co. It was about 10% low on average, and the root-mean-square error of the logarithm was 26% (32% among films), against 53% for one constant. By a split made afterwards, the 71 that are based on transition metals give 21% against 28%, with 83% of clearly different pairs in the right order, where our bar is 85%. All ten that measure over 300 µΩ cm came out at 0.4 to 0.7 of that. Only one of the 93 held nitrogen, and none was a boride or phosphide of an early transition metal.", "at_300_k_microohm_cm": 200.0, "at_other_broadenings_microohm_cm": {"0.05 eV": 207.0, "0.2 eV": 189.0, "0.4 eV": 186.0}, "notes_on_the_results": {"cautions": ["The ten checked alloys that were calculated at over 200 µΩ cm came out at 0.5 to 1.4 of their measured values, and mostly too low."]}}, "density_of_states": {"method": "Our sums over the same levels, in r²SCAN without spin, by our plane-wave PAW DFT code, each broadened by exp(−x²/s²) with s = 0.15 eV, and counting both spins.", "known_error": "It wasn't checked against measurements. A measured Sommerfeld coefficient is larger than the bare one, by the electrons' coupling to vibrations and spins.", "at_the_fermi_level_per_ev_and_atom": 1.0}, "notes_on_the_results": {"caution": ["Some or all of this alloy's cells have partly unmixed, into domains about as wide as a cell. So the values can depend on the cell's size, and needn't be a uniform glass's."]}, "run_times": ["r²SCAN ground state and Kubo–Greenwood sums in our DFT code (101 atoms): 685 s on 16 vCPUs (AMD EPYC)."]}